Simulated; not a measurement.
{"formula": "Zr3Cu", "space_group": "Cmcm", "property": "relaxed structure and formation energy", "method": {"name": "r²SCAN", "program": "dft", "known_error": "On alloys and other crystals with few anions or none in our tests, it missed measured formation enthalpies by 0.05 eV per atom and volumes by 1.5% on average. Its competing phases and elements may have used any of our builds. Put on one zero, their energies agreed within 0.13 meV per atom in nine of ten, but about one magnetic run in fifty ended in another state."}, "notes": ["A learned potential took the relaxation's first steps, and DFT finished it. No distortion of lower symmetry was looked for, except any that an order of spins or orbitals brings, so the crystal may be unstable against one.", "The hull is built from a list of measured and predicted phases of these elements, in the same method. Most of those were relaxed by a learned potential and then loosely by DFT, which in a few left the potential's cell as it was.", "In our tests the cohesive energies of 22 transition metals missed by 0.4 eV per atom on average, and a compound carries its elements' errors in proportion.", "The states at the Fermi level are averaged over about 0.1 eV.", "A label such as Zr1 counts that element's sites, in the structure's order.", "The formation energy is relative to ω-Zr (lower in r²SCAN than its usual form) and fcc Cu."], "values": {"formation_energy_eV_per_atom": -0.052, "energy_above_hull_meV_per_atom": 44, "cohesive_energy_eV_per_atom": 5.29, "band_gap_eV": 0.0, "states_at_fermi_level_per_eV_per_atom": 1.11, "unenhanced_sommerfeld_coefficient_mJ_per_K2_per_mol_of_atoms": 2.63, "density_g_per_cm3": 6.85, "volume_Å3_per_atom": 20.44, "magnetic_order": "none", "dimensions_of_bonding": 3, "is_polar": false, "nearest_neighbours_Å": {"Zr–Cu": 2.71}, "neighbours": {"Zr1": "3 Cu (2 at 2.72 and 1 at 3.21 Å, the nearest two 73° apart) and 10 Zr (4 at 3.24, 2 at 3.25 and 4 at 3.37 Å)", "Zr2": "3 Cu (2 at 2.71 and 1 at 3.14 Å) and 9 Zr at 2.98 to 3.37 Å", "Cu": "9 Zr (6 at 2.71 to 2.72 and 3 at 3.14 to 3.21 Å)"}, "shortest_distances_of_other_pairs_Å": {"Cu–Cu": 3.25}, "lowest_mixture_of_other_formulas": [{"formula": "Zr2Cu", "space_group": "I4/mmm", "share_of_atoms": 0.75, "formation_energy_eV_per_atom": -0.128, "structure_is_from": "the Materials Project"}, {"formula": "Zr", "share_of_atoms": 0.25}], "energy_above_that_mixture_meV_per_atom": 44}, "structure": {"cell": {"a": 3.249, "b": 10.785, "c": 9.333}, "sites": [["Zr", "4c", 0, 0.0735, 0.25], ["Zr", "8f", 0, 0.3669, 0.0429], ["Cu", "4c", 0, 0.7763, 0.25]], "relaxed_in": "r²SCAN", "before_relaxation": {"source": "a calculated one from the Alexandria database", "space_group": "Cmcm", "cell": {"a": 3.238, "b": 10.904, "c": 9.343}, "sites": [["Zr", "4c", 0, 0.0695, 0.25], ["Zr", "8f", 0, 0.3668, 0.0402], ["Cu", "4c", 0, 0.7746, 0.25]]}}, "notes_on_the_results": {"notes": ["Another structure of this formula, one from Alexandria in space group P4/mmm, lies 19 meV per atom below the crystal. That structure has a formation energy of −0.071 eV per atom and 20.2 Å³ per atom, and is listed with 4 atoms in its primitive cell. On its own mesh of k-points, that structure's gap is zero in r²SCAN.", "No lower state came from starting with parallel or opposed spins."]}, "run_times": {"relaxation_and_ground_state": ["The learned potential PET-MAD, first guess at the structure, which DFT may not use (8 atoms): 8 s on 4 vCPUs (AMD EPYC).", "r²SCAN single point, 10 runs (8 atoms): from 7 s (192 k-points, light settings) to 51 s (192 k-points, spin-polarised, light settings) on 4 vCPUs, summing to 4.0 min.", "r²SCAN single point, 6 runs (16 atoms, 96 k-points, spin-polarised, light settings): 9 to 19 s each on 16 vCPUs (AMD EPYC), summing to 90 s.", "r²SCAN relaxation (8 atoms, 288 k-points, 6 steps): 11 s on 16 vCPUs (AMD EPYC).", "r²SCAN single point with band energies (8 atoms, 288 k-points, bands at 238 k-points): 13 s on 16 vCPUs (AMD EPYC).", "Together these used 47 vCPU-minutes."]}}